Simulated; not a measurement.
{"formula": "CaB2C6", "space_group": "Fmm2", "property": "band gap under pressure", "method": {"name": "r²SCAN, from cells of slightly less and more volume with the shape and atoms relaxed, at 0 K", "program": "dft", "known_error": "In our tests of r²SCAN on nine mostly stiff crystals without moments, the gap's dE/d ln V was on average 1.0 eV from the measured one and its dE/dP 7 meV per GPa, though a soft crystal's error per GPa can be many times that."}, "caution": "Some of these results are doubtful; see the notes after them.", "values": {"gap_slope_with_pressure_meV_per_GPa": -4.4, "gap_slope_with_log_volume_eV": 0.43, "least_direct_gap_slope_with_log_volume_eV": 0.43, "hydrostatic_bulk_modulus_GPa": 97.2}, "structure": {"cell": {"a": 5.145, "b": 8.849, "c": 9.01}, "sites": [["Ca", "4a", 0, 0, 0], ["B", "8c", 0, 0.2422, 0.336], ["C", "8b", 0.25, 0.25, 0.0841], ["C", "8b", 0.25, 0.25, 0.4234], ["C", "8c", 0, 0.2483, 0.1648]], "relaxed_in": "r²SCAN", "starting_structure": "a calculated one from the Materials Project"}, "ground_state": {"method": "r²SCAN", "program": "dft", "energy_above_hull_meV_per_atom": 42, "band_gap_eV": 0.74, "magnetic_order": "none"}, "notes_on_the_results": {"notes": ["With 2% less and more volume (steps of 0.02 in ln V), and the shape and atoms relaxed, the pressure changes by +2.02 and −1.86 GPa, which is a bulk modulus of 97.2 GPa. Each 1% of volume changes a by 0.13%, b by 0.74% and c by 0.13%.", "The r²SCAN gap changes by −9 meV when squeezed and by +8 meV when stretched, so dE/d ln V is 0.43 eV and dE/dP is −4.4 meV per GPa.", "The gap stays direct, so the least direct gap has nearly the same slope.", "A slope of under 1 eV in the volume is within the method's error, so even its sign is unsure.", "The remaining notes are on the crystal's structure and ground state.", "At its size, the gap in r²SCAN is typically 20 to 40% too narrow, by our tests, and can be under half the real one."]}, "run_times": {"this_property": ["r²SCAN relaxation in a fixed cell, 6 runs (9 atoms, 360 k-points): from 5 s (2 steps) to 15 s (5 steps) on 16 vCPUs, summing to 54 s.", "r²SCAN single point with band energies, 3 runs (9 atoms, 6×6×6 k-mesh, bands at 49 k-points): 13 to 23 s each on 4 vCPUs (Intel Xeon), summing to 49 s.", "Together these used 18 vCPU-minutes."]}}